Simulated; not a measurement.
{"formula": "Na2ZnSi3O8", "space_group": "P2_1", "property": "Raman spectrum", "method": {"name": "harmonic modes at Γ, from force constants, Born charges and Raman tensors by perturbation theory in r²SCAN, with Placzek's formula for a powder's areas at 532 nm and 300 K, off resonance", "program": "The DFT code, with our own scripts for the modes, their symmetries and their areas", "known_error": "In our tests on 40 insulators, half of 110 measured Raman lines were met within 1.4%, and nine in ten within 7%; the line of largest area was the one that is measured strongest in 8 of 10 crystals (whose spectra we took from memory), and no efficiency was set against a measured one."}, "notes": ["Strongest means of largest area. Widths aren't calculated, and a narrow line may stand taller.", "Only a few kinds of bond are examined in naming a mode's motion, so it may also stretch others.", "Stability away from Γ wasn't calculated.", "The remaining notes are on the crystal's structure and ground state.", "The gap in r²SCAN is typically 20 to 30% too narrow, by our tests."], "caution": "Some of these results are doubtful; see the notes after them.", "structure": {"cell": {"a": 6.39, "b": 8.585, "c": 6.645, "beta": 103.78}, "sites": [["Na", "2a", 0.0895, 0, 0.4703], ["Na", "2a", 0.3309, 0.4392, 0.2181], ["Zn", "2a", 0.4662, 0.6284, 0.6056], ["Si", "2a", 0.0898, 0.1351, 0.9877], ["Si", "2a", 0.2528, 0.8174, 0.8956], ["Si", "2a", 0.3512, 0.3004, 0.7329], ["O", "2a", 0.0788, 0.9603, 0.8857], ["O", "2a", 0.1311, 0.2592, 0.8143], ["O", "2a", 0.1579, 0.6646, 0.9921], ["O", "2a", 0.2499, 0.1509, 0.2082], ["O", "2a", 0.2852, 0.7932, 0.6677], ["O", "2a", 0.2918, 0.4407, 0.5695], ["O", "2a", 0.4348, 0.1433, 0.6493], ["O", "2a", 0.4785, 0.8652, 0.0553]], "relaxed_in": "r²SCAN", "starting_structure": "a measured one from the Crystallography Open Database"}, "values": {"lines_allowed_by_symmetry": 81, "strongest_line_cm-1": 612, "strongest_line_percent_of_area": 15, "strongest_line_efficiency_1e-9_per_cm_per_sr": 14, "total_efficiency_1e-9_per_cm_per_sr": 90, "lines": [{"frequency_cm-1": 78, "symmetry": "B", "area_percent_of_strongest": 5, "kinetic_energy_and_motion": "Na 61%, O 20%, Zn 16%"}, {"frequency_cm-1": 83, "symmetry": "A", "area_percent_of_strongest": 9, "kinetic_energy_and_motion": "O 43%, Zn 27%, Si 21%"}, {"frequency_cm-1": 86, "symmetry": "A", "area_percent_of_strongest": 3, "kinetic_energy_and_motion": "Na 89%"}, {"frequency_cm-1": 104, "symmetry": "A", "area_percent_of_strongest": 12, "kinetic_energy_and_motion": "O 43%, Zn 33%, Na 22%"}, {"frequency_cm-1": 117, "symmetry": "A", "area_percent_of_strongest": 6, "kinetic_energy_and_motion": "O 60%, Na 22%"}, {"frequency_cm-1": 118, "symmetry": "B", "area_percent_of_strongest": 4, "kinetic_energy_and_motion": "Na 48%, Zn 26%, O 21%"}, {"frequency_cm-1": 128, "symmetry": "A", "area_percent_of_strongest": 8, "kinetic_energy_and_motion": "O 35%, Zn 27%, Na 27%"}, {"frequency_cm-1": 138, "symmetry": "B", "area_percent_of_strongest": 1, "kinetic_energy_and_motion": "O 53%, Na 28%"}, {"frequency_cm-1": 140, "symmetry": "A", "area_percent_of_strongest": 22, "kinetic_energy_and_motion": "O 46%, Zn 30%, Si 21%"}, {"frequency_cm-1": 144, "symmetry": "B", "area_percent_of_strongest": 1, "kinetic_energy_and_motion": "Na 45%, O 32%, Zn 17%"}, {"frequency_cm-1": 149, "symmetry": "B", "area_percent_of_strongest": 1, "kinetic_energy_and_motion": "Na 63%, O 28%"}, {"frequency_cm-1": 149, "symmetry": "A", "area_percent_of_strongest": 2, "kinetic_energy_and_motion": "Na 60%, O 28%"}, {"frequency_cm-1": 150, "symmetry": "B", "area_percent_of_strongest": 2, "kinetic_energy_and_motion": "O 50%, Zn 21%, Na 16%"}, {"frequency_cm-1": 158, "symmetry": "A", "area_percent_of_strongest": 7, "kinetic_energy_and_motion": "Na 76%"}, {"frequency_cm-1": 163, "symmetry": "A", "area_percent_of_strongest": 2, "kinetic_energy_and_motion": "Na 79%"}, {"frequency_cm-1": 167, "symmetry": "B", "area_percent_of_strongest": 3, "kinetic_energy_and_motion": "Na 54%, O 37%"}, {"frequency_cm-1": 171, "symmetry": "A", "area_percent_of_strongest": 11, "kinetic_energy_and_motion": "Na 41%, O 35%"}, {"frequency_cm-1": 175, "symmetry": "B", "area_percent_of_strongest": 2, "kinetic_energy_and_motion": "Na 44%, O 32%"}, {"frequency_cm-1": 180, "symmetry": "A", "area_percent_of_strongest": 3, "kinetic_energy_and_motion": "O 40%, Na 38%"}, {"frequency_cm-1": 186, "symmetry": "B", "area_percent_of_strongest": 2, "kinetic_energy_and_motion": "O 44%, Na 28%, Zn 22%"}, {"frequency_cm-1": 189, "symmetry": "B", "area_percent_of_strongest": 2, "kinetic_energy_and_motion": "O 51%, Na 26%"}, {"frequency_cm-1": 193, "symmetry": "B", "area_percent_of_strongest": 5, "kinetic_energy_and_motion": "O 46%, Na 35%, Si 16%"}, {"frequency_cm-1": 199, "symmetry": "A", "area_percent_of_strongest": "<1", "kinetic_energy_and_motion": "O 49%, Na 36%"}, {"frequency_cm-1": 201, "symmetry": "A", "area_percent_of_strongest": "<1", "kinetic_energy_and_motion": "O 62%, Na 20%"}, {"frequency_cm-1": 202, "symmetry": "B", "area_percent_of_strongest": "<1", "kinetic_energy_and_motion": "Na 48%, O 37%"}, {"frequency_cm-1": 213, "symmetry": "B", "area_percent_of_strongest": "<1", "kinetic_energy_and_motion": "Na 50%, O 29%, Zn 19%"}, {"frequency_cm-1": 219, "symmetry": "A", "area_percent_of_strongest": 9, "kinetic_energy_and_motion": "O 49%, Zn 25%, Na 19%"}, {"frequency_cm-1": 228, "symmetry": "A", "area_percent_of_strongest": 13, "kinetic_energy_and_motion": "O 47%, Na 30%"}, {"frequency_cm-1": 238, "symmetry": "B", "area_percent_of_strongest": 3, "kinetic_energy_and_motion": "O 74%"}, {"frequency_cm-1": 239, "symmetry": "A", "area_percent_of_strongest": 4, "kinetic_energy_and_motion": "O 67%, Si 20%"}, {"frequency_cm-1": 243, "symmetry": "B", "area_percent_of_strongest": 2, "kinetic_energy_and_motion": "O 51%, Zn 28%, Si 17%"}, {"frequency_cm-1": 278, "symmetry": "A", "area_percent_of_strongest": 21, "kinetic_energy_and_motion": "O 72%, Si 24%"}, {"frequency_cm-1": 286, "symmetry": "B", "area_percent_of_strongest": "<1", "kinetic_energy_and_motion": "O 79%"}, {"frequency_cm-1": 310, "symmetry": "A", "area_percent_of_strongest": 20, "kinetic_energy_and_motion": "O 85%"}, {"frequency_cm-1": 326, "symmetry": "B", "area_percent_of_strongest": 8, "kinetic_energy_and_motion": "O 83%, Si 15%"}, {"frequency_cm-1": 329, "symmetry": "A", "area_percent_of_strongest": 33, "kinetic_energy_and_motion": "O 71%, Si 16%"}, {"frequency_cm-1": 337, "symmetry": "B", "area_percent_of_strongest": 2, "kinetic_energy_and_motion": "O 62%, Si 30%"}, {"frequency_cm-1": 351, "symmetry": "A", "area_percent_of_strongest": 23, "kinetic_energy_and_motion": "O 72%, Si 25%"}, {"frequency_cm-1": 361, "symmetry": "B", "area_percent_of_strongest": 1, "kinetic_energy_and_motion": "O 61%, Si 34%"}, {"frequency_cm-1": 364, "symmetry": "A", "area_percent_of_strongest": 2, "kinetic_energy_and_motion": "O 70%, Si 19%"}, {"frequency_cm-1": 375, "symmetry": "B", "area_percent_of_strongest": "<1", "kinetic_energy_and_motion": "O 71%, Si 24%"}, {"frequency_cm-1": 392, "symmetry": "A", "area_percent_of_strongest": 5, "kinetic_energy_and_motion": "O 75%, Si 24%"}, {"frequency_cm-1": 404, "symmetry": "B", "area_percent_of_strongest": "<1", "kinetic_energy_and_motion": "O 74%, Si 23%"}, {"frequency_cm-1": 405, "symmetry": "B", "area_percent_of_strongest": 2, "kinetic_energy_and_motion": "O 85%"}, {"frequency_cm-1": 417, "symmetry": "A", "area_percent_of_strongest": 3, "kinetic_energy_and_motion": "O 83%"}, {"frequency_cm-1": 431, "symmetry": "B", "area_percent_of_strongest": "<1", "kinetic_energy_and_motion": "O 79%, Si 17%"}, {"frequency_cm-1": 440, "symmetry": "A", "area_percent_of_strongest": 38, "kinetic_energy_and_motion": "O 73%, Si 25%"}, {"frequency_cm-1": 447, "symmetry": "A", "area_percent_of_strongest": 69, "kinetic_energy_and_motion": "O 78%, Si 19%"}, {"frequency_cm-1": 449, "symmetry": "B", "area_percent_of_strongest": 2, "kinetic_energy_and_motion": "O 80%, Si 17%"}, {"frequency_cm-1": 459, "symmetry": "B", "area_percent_of_strongest": "<1", "kinetic_energy_and_motion": "O 75%, Si 22%"}, {"frequency_cm-1": 475, "symmetry": "A", "area_percent_of_strongest": 4, "kinetic_energy_and_motion": "O 81%, Si 17%"}, {"frequency_cm-1": 508, "symmetry": "A", "area_percent_of_strongest": 6, "kinetic_energy_and_motion": "O 67%, Si 29%"}, {"frequency_cm-1": 510, "symmetry": "B", "area_percent_of_strongest": 1, "kinetic_energy_and_motion": "O 71%, Si 28%"}, {"frequency_cm-1": 523, "symmetry": "A", "area_percent_of_strongest": 17, "kinetic_energy_and_motion": "O 80%, Si 15%"}, {"frequency_cm-1": 523, "symmetry": "B", "area_percent_of_strongest": 4, "kinetic_energy_and_motion": "O 79%, Si 16%"}, {"frequency_cm-1": 548, "symmetry": "A", "area_percent_of_strongest": "<1", "kinetic_energy_and_motion": "O 73%, Si 23%"}, {"frequency_cm-1": 566, "symmetry": "B", "area_percent_of_strongest": 1, "kinetic_energy_and_motion": "O 74%, Si 21%"}, {"frequency_cm-1": 612, "symmetry": "A", "area_percent_of_strongest": 100, "kinetic_energy_and_motion": "O 63%, Si 36%"}, {"frequency_cm-1": 626, "symmetry": "B", "area_percent_of_strongest": "<1", "kinetic_energy_and_motion": "Si 50%, O 49%"}, {"frequency_cm-1": 674, "symmetry": "B", "area_percent_of_strongest": "<1", "kinetic_energy_and_motion": "O 57%, Si 42%"}, {"frequency_cm-1": 708, "symmetry": "A", "area_percent_of_strongest": 5, "kinetic_energy_and_motion": "Si 59%, O 41%; stretches Si–O"}, {"frequency_cm-1": 731, "symmetry": "A", "area_percent_of_strongest": 4, "kinetic_energy_and_motion": "Si 58%, O 41%"}, {"frequency_cm-1": 751, "symmetry": "B", "area_percent_of_strongest": "<1", "kinetic_energy_and_motion": "Si 59%, O 41%; stretches Si–O"}, {"frequency_cm-1": 779, "symmetry": "A", "area_percent_of_strongest": 3, "kinetic_energy_and_motion": "Si 73%, O 27%; stretches Si–O"}, {"frequency_cm-1": 796, "symmetry": "B", "area_percent_of_strongest": 3, "kinetic_energy_and_motion": "Si 63%, O 37%; stretches Si–O"}, {"frequency_cm-1": 932, "symmetry": "B", "area_percent_of_strongest": 1, "kinetic_energy_and_motion": "O 68%, Si 32%; stretches Si–O"}, {"frequency_cm-1": 948, "symmetry": "A", "area_percent_of_strongest": 20, "kinetic_energy_and_motion": "O 69%, Si 31%; stretches Si–O"}, {"frequency_cm-1": 961, "symmetry": "A", "area_percent_of_strongest": 4, "kinetic_energy_and_motion": "O 76%, Si 24%; stretches Si–O"}, {"frequency_cm-1": 965, "symmetry": "B", "area_percent_of_strongest": 1, "kinetic_energy_and_motion": "O 76%, Si 24%; stretches Si–O"}, {"frequency_cm-1": 969, "symmetry": "A", "area_percent_of_strongest": 4, "kinetic_energy_and_motion": "O 79%, Si 21%; stretches Si–O"}, {"frequency_cm-1": 1003, "symmetry": "A", "area_percent_of_strongest": 9, "kinetic_energy_and_motion": "O 59%, Si 40%; stretches Si–O"}, {"frequency_cm-1": 1007, "symmetry": "B", "area_percent_of_strongest": 4, "kinetic_energy_and_motion": "O 63%, Si 37%; stretches Si–O"}, {"frequency_cm-1": 1009, "symmetry": "A", "area_percent_of_strongest": 7, "kinetic_energy_and_motion": "O 68%, Si 32%; stretches Si–O"}, {"frequency_cm-1": 1028, "symmetry": "B", "area_percent_of_strongest": "<1", "kinetic_energy_and_motion": "O 73%, Si 27%; stretches Si–O"}, {"frequency_cm-1": 1039, "symmetry": "B", "area_percent_of_strongest": 1, "kinetic_energy_and_motion": "O 64%, Si 36%; stretches Si–O"}, {"frequency_cm-1": 1052, "symmetry": "A", "area_percent_of_strongest": "<1", "kinetic_energy_and_motion": "O 78%, Si 22%; stretches Si–O"}, {"frequency_cm-1": 1058, "symmetry": "A", "area_percent_of_strongest": 1, "kinetic_energy_and_motion": "O 77%, Si 23%; stretches Si–O"}, {"frequency_cm-1": 1059, "symmetry": "B", "area_percent_of_strongest": "<1", "kinetic_energy_and_motion": "O 77%, Si 23%; stretches Si–O"}, {"frequency_cm-1": 1069, "symmetry": "B", "area_percent_of_strongest": 2, "kinetic_energy_and_motion": "O 74%, Si 26%; stretches Si–O"}, {"frequency_cm-1": 1084, "symmetry": "A", "area_percent_of_strongest": 76, "kinetic_energy_and_motion": "O 65%, Si 34%; stretches Si–O"}, {"frequency_cm-1": 1093, "symmetry": "B", "area_percent_of_strongest": 1, "kinetic_energy_and_motion": "O 65%, Si 35%; stretches Si–O"}], "optical_modes_by_where_symmetry_allows_them": {"Raman and infrared": "41A + 40B"}, "mean_electronic_permittivity": 2.48}, "ground_state": {"method": "r²SCAN", "program": "dft", "energy_above_hull_meV_per_atom": 0, "magnetic_order": "none"}, "notes_on_the_results": {"notes": ["The line at 1084 cm⁻¹ is 76% as strong as the strongest, so the calculation's error could make them change places.", "In the vibration at 612 cm⁻¹, with the largest move of an atom taken as 0.1 Å, the first-order changes of length include 0.00 to +0.09 Å for Si–O (1.58 to 1.66 Å long, and changing most at 1.64), −0.10 to −0.02 Å for Zn–O (1.93 to 1.95 Å long) and −0.09 to +0.02 Å for Na–O (2.34 to 2.80 Å long, and changing most at 2.54).", "For the three strongest lines, the sites with at least 15% of the kinetic energy are: Si1 (19%) in the A line at 612 cm⁻¹; O4 (46%) and Si1 (22%) in the A line at 1084 cm⁻¹; O7 (22%) in the A line at 447 cm⁻¹. An element's sites are numbered in the structure's order.", "Polar modes are given at their transverse frequencies, with only the Raman area that is scattered within about 15 cm⁻¹ of those. Their longitudinal and oblique waves scatter at other frequencies, up to 1166 cm⁻¹, and are left out of the lines, the total and the shares."]}, "run_times": {"this_property": ["r²SCAN DFPT Γ-point phonons, permittivity and Born charges with their ground state (28 atoms, 36 k-points, further k-points of its own for the field's response): 51 s on 16 vCPUs (AMD EPYC).", "r²SCAN DFPT Raman tensors and χ⁽²⁾ with their ground state (28 atoms, 18 k-points, 48-point k-mesh for the density and further k-points of its own for the field's response): 2.9 min on 16 vCPUs (Intel Xeon).", "Together these used 59 vCPU-minutes."]}}